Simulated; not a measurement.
{"formula": "Y3MgN", "space_group": "Pm-3m", "property": "relaxed structure and formation energy", "method": {"name": "r²SCAN", "program": "dft", "known_error": "On compounds other than oxides and halides in our tests, it missed measured formation enthalpies by 0.06 eV per atom and volumes by 1.6% on average. Its competing phases and elements may have used one too. Put on one zero, their energies agreed within 0.13 meV per atom in nine of ten, but about one magnetic run in fifty ended in another state."}, "notes": ["A learned potential took the relaxation's first steps, and DFT finished it. No distortion of lower symmetry was looked for, except any that an order of spins or orbitals brings, so the crystal may be unstable against one.", "The hull is built from a list of measured and predicted phases of these elements, in the same method. Most of those were relaxed by a learned potential and then loosely by DFT, which in a few left the potential's cell as it was.", "In our tests the cohesive energies of 22 transition metals missed by 0.4 eV per atom on average, and a compound carries its elements' errors in proportion.", "The states at the Fermi level are averaged over about 0.1 eV.", "The formation energy is relative to hcp Y (ferromagnetic in r²SCAN, unlike the real metal; the moments lower it by about 40 meV per atom), hcp Mg and N₂ molecules.", "Our list of phases has no other structure of this formula, so none was compared."], "values": {"formation_energy_eV_per_atom": -0.827, "energy_above_hull_meV_per_atom": 2, "cohesive_energy_eV_per_atom": 4.6, "band_gap_eV": 0.0, "states_at_fermi_level_per_eV_per_atom": 0.78, "unenhanced_sommerfeld_coefficient_mJ_per_K2_per_mol_of_atoms": 1.85, "density_g_per_cm3": 4.36, "volume_Å3_per_atom": 23.25, "magnetic_order": "none", "dimensions_of_bonding": 3, "is_polar": false, "nearest_neighbours_Å": {"Y–N": 2.44, "Y–Mg": 3.45}, "neighbours": {"Y": "2 N at 2.44 Å (180° apart), 8 Y at 3.45 Å and 4 Mg at 3.45 Å", "Mg": "12 Y at 3.45 Å [cuboctahedron]", "N": "6 Y at 2.44 Å [NY₆ octahedron]"}, "lowest_mixture_of_other_formulas": [{"formula": "YMg", "space_group": "Pm-3m", "share_of_atoms": 0.4, "formation_energy_eV_per_atom": -0.112, "structure_is_from": "the Materials Project"}, {"formula": "YN", "space_group": "Fm-3m", "share_of_atoms": 0.4, "formation_energy_eV_per_atom": -1.959, "structure_is_from": "the Materials Project"}, {"formula": "Y", "share_of_atoms": 0.2}], "energy_above_that_mixture_meV_per_atom": 2}, "structure": {"cell": {"a": 4.88}, "sites": [["Y", "3c", 0, 0.5, 0.5], ["Mg", "1a", 0, 0, 0], ["N", "1b", 0.5, 0.5, 0.5]], "relaxed_in": "r²SCAN", "before_relaxation": {"source": "a calculated one, made by putting other elements into a structure from the Materials Project or the Crystallography Open Database and relaxing it with the learned potential PET-OMat", "space_group": "Pm-3m", "cell": {"a": 4.884}, "sites": [["Y", "3c", 0, 0.5, 0.5], ["Mg", "1a", 0, 0, 0], ["N", "1b", 0.5, 0.5, 0.5]]}}, "notes_on_the_results": {"notes": ["The relaxed crystal is itself among the listed phases, one from Alexandria.", "No lower state came from starting with parallel or opposed spins. The first, coarse run had moments, which died in the relaxation."]}, "run_times": {"relaxation_and_ground_state": ["r²SCAN single point, 11 runs: from 4 s (5 atoms, 250 k-points, light settings) to 18 s (10 atoms, 216 k-points, spin-polarised, light settings) on 4 vCPUs (AMD EPYC), summing to 90 s.", "r²SCAN relaxation, 2 runs (5 atoms, 500 k-points, spin-polarised, 4 steps): 14 to 15 s each on 4 vCPUs (AMD EPYC).", "r²SCAN single point with band energies (5 atoms, 500 k-points, bands at 85 k-points): 9 s on 4 vCPUs (AMD EPYC).", "Together these used 8.5 vCPU-minutes."]}}